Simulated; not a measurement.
{"formula": "Tb3CuSiSe7", "space_group": "P6_3", "property": "elastic stiffness", "method": {"name": "r²SCAN, from the stresses under strains of about 1% with the atoms relaxed, at 0 K", "program": "our DFT code", "known_error": "In our tests of r²SCAN on semiconductors and insulators without moments, the bulk modulus was typically 6% from the measured one (167 crystals), and the shear modulus 4%, mostly too high (57)."}, "notes": ["The constants are the independent ones, in Voigt's notation, with x along a and y in the plane of a and b.", "The first three moduli are a polycrystal's, as Hill's means of Reuss's and Voigt's bounds, and they give the sound speeds and the Debye temperature. The hydrostatic bulk modulus is a single crystal's, in the limit of zero pressure. The minimum conductivity is Cahill's estimate of what vibrations alone would carry in the same solid fully disordered, at high temperature, and isn't the crystal's.", "An elastically stable crystal can still have unstable vibrations.", "With 4f held in the core, any softening from those electrons' order or their response to a strain is left out. In our tests on 19 such crystals of trivalent lanthanides, eight of them elements, the bulk modulus was typically 4% from the measured one.", "The remaining notes are on the crystal's structure and ground state.", "Tb is calculated as trivalent, with its 4f electrons held in the core, so their moment and levels are left out. Its PAW file is pslibrary's, regenerated with an added f projector that was set by agreement with VASP.", "r²SCAN puts Cu's and Ag's filled d levels too high, so such a compound's gap is typically 0.6 to 1.1 eV too narrow, and can close."], "values": {"bulk_modulus_GPa": 61.9, "shear_modulus_GPa": 30.6, "young_modulus_GPa": 78.9, "poisson_ratio": 0.29, "elastically_stable": true, "elastic_constants_GPa": {"C11": 113, "C12": 38.2, "C13": 47.3, "C33": 73.4, "C44": 33.1}, "density_g_per_cm3": 6.7, "hydrostatic_bulk_modulus_GPa": 60.9, "bulk_modulus_bounds_GPa": [60.9, 62.9], "shear_modulus_bounds_GPa": [29.4, 31.9], "universal_anisotropy_index": 0.47, "bulk_over_shear_modulus": 2.02, "young_moduli_along_x_y_z_GPa": [82.2, 82.2, 43.9], "linear_compressibilities_along_x_y_z_per_TPa": [3.92, 3.92, 8.57], "longitudinal_sound_speed_km_per_s": 3.92, "transverse_sound_speed_km_per_s": 2.14, "mean_sound_speed_km_per_s": 2.39, "debye_temperature_K": 249, "minimum_lattice_thermal_conductivity_W_per_m_K": 0.56}, "measured": ["Measured: density 6.595 g/cm³ (hexagonal, calculated from X-ray cell)."], "structure": {"cell": {"a": 10.329, "c": 6.017}, "sites": [["Tb", "6c", 0.1328, 0.3562, 0], ["Cu", "2a", 0, 0, 0.452], ["Si", "2b", "1/3", "2/3", 0.5903], ["Se", "2b", "1/3", "2/3", 0.2162], ["Se", "6c", 0.0985, 0.2595, 0.468], ["Se", "6c", 0.1017, 0.5794, 0.7425]], "relaxed_in": "r²SCAN", "starting_structure": "a calculated one from the Materials Project"}, "ground_state": {"method": "r²SCAN", "program": "our DFT code", "energy_above_hull_meV_per_atom": 0, "magnetic_order_without_4f_moments": "none"}, "run_times": {"this_property": ["Our DFT code, r²SCAN relaxation in a fixed cell for the elastic constants, 5 runs (24 atoms, 45 k-points): from 21 s (3 steps) to 4.4 min (5 steps) on 16 vCPUs, summing to 8.5 min."]}}